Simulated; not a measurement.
{"formula": "NiSe", "space_group": "P6_3/mmc", "property": "altermagnetism and spin splitting", "method": {"name": "r²SCAN", "program": "dft", "known_error": "Its classing of a given order agreed with a second analysis for all 137 antiferromagnets in our tests, and r²SCAN overstated the largest splitting by 40% in the one metal that we set against photoemission (Yang et al., arXiv:2405.12575)."}, "notes": ["In the calculated order, spins are opposed in all of the Ni–Ni pairs at 2.75 Å and in none at 3.68 Å. The real crystal's pattern can be another.", "A mean splitting is over a k-mesh with points where symmetry allows no splitting, which in our tests made it typically 5% too low, and can hide most of a small one.", "The search can miss an order that alternates from cell to cell, which would be no altermagnet. In our tests on 166 altermagnets that such a search had put below all other sorts of order, a missed one cut that lead by over 25% in a quarter of them, and lay below the altermagnet in two.", "The remaining notes are on the crystal's structure and ground state.", "r²SCAN's large moments can open a gap in a chalcogenide or pnictide of Fe, Co or Ni that is really a metal, as FeSe is, though a real gap may also be over twice as wide.", "r²SCAN can choose the wrong magnetic order, or give one to a crystal that really has none."], "values": {"is_altermagnet": true, "largest_spin_moment_within_a_sphere_μB": 1.13, "wave_type": "g", "mean_splitting_in_the_top_1_eV_of_filled_states_eV": 0.215, "mean_splitting_in_the_bottom_1_eV_of_empty_states_eV": 0.15, "largest_splitting_in_those_filled_states_eV": 1.031, "is_clearly_below_other_sorts_of_order": true, "best_other_order_less_best_altermagnet_meV_per_magnetic_atom": 107}, "structure": {"cell": {"a": 3.681, "c": 5.503}, "sites": [["Ni", "2a", 0, 0, 0], ["Se", "2c", "1/3", "2/3", 0.25]], "relaxed_in": "r²SCAN", "starting_structure": "a measured one from the Crystallography Open Database"}, "ground_state": {"method": "r²SCAN", "program": "dft", "energy_above_hull_meV_per_atom": 0, "magnetic_order": "antiferromagnetic"}, "notes_on_the_results": {"notes": ["It is an altermagnet, of g-wave type. No translation or inversion takes one spin's atoms to the other's, but a sixfold screw rotation does. So the two spins' bands are split, with a sign that changes across four surfaces through Γ. Of the orders that were searched, the best that isn't an altermagnet lies 107 meV per Ni higher. That compares the best order of each sort on the structure and k-points of the search's rougher runs, and so leaves out what each gains by relaxing.", "The splittings leave out spin–orbit coupling, and are between each band and the same band of the other spin at its k-point. The largest splitting found in the top 1 eV of the filled states is 1.03 eV, between −1.24 and −0.21 eV from the valence top, at a point near k = (0.26, 0, 0.25). Bands are paired in order of energy, which understates a splitting where they cross. Here k is in the reciprocal axes of the conventional cell."]}}